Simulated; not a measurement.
{"formula": "Ba2SiSe4", "space_group": "Pnma", "property": "effective masses", "method": {"name": "r²SCAN+rVV10 without spin–orbit coupling or phonons, as the bare bands' conductivity masses, averaged over each edge's carriers at 300 K", "program": "The DFT code and BoltzTraP2 26.3.1", "known_error": "In our tests against HSE06 with spin–orbit coupling, r²SCAN's mean masses were 8% off for the electrons of 12 semiconductors and 13% off for the holes of nine, which were mostly too light."}, "notes": ["A carrier's mass is the harmonic mean over directions.", "The distance to the next band is the least at one k-point, among the states within 0.1 eV of the edge.", "Coordinates of k are in the reciprocal axes of the conventional cell.", "The remaining notes are on the crystal's structure and ground state.", "The gap in r²SCAN+rVV10 is typically 20 to 30% too narrow, by our tests."], "caution": "The crystal's structure or ground state is in some doubt; see the notes after the results.", "values": {"electron_mass_mₑ": 0.57, "electron_masses_by_direction_mₑ": {"along b": 0.3, "along c": 0.58, "along a": 3.5}, "electron_density_of_states_mass_mₑ": 0.83, "effective_density_of_conduction_states_at_300_K_per_cm3": 1.9e+19, "conduction_bottom_at": "Γ", "distance_to_the_next_conduction_band_eV": 0.14, "hole_mass_mₑ": 1.1, "hole_masses_by_direction_mₑ": {"along b": 0.75, "along c": 1.1, "along a": 1.9}, "hole_density_of_states_mass_mₑ": 4.0, "effective_density_of_valence_states_at_300_K_per_cm3": 2e+20, "valence_top_at": "near k = (0, 0.07, 0)", "distance_to_the_next_valence_band_eV": 0.0}, "structure": {"cell": {"a": 9.279, "b": 7.061, "c": 12.619}, "sites": [["Ba", "4c", 0.0208, 0.25, 0.166], ["Ba", "4c", 0.3739, 0.25, 0.9149], ["Si", "4c", 0.2689, 0.25, 0.5756], ["Se", "4c", 0.0103, 0.25, 0.9004], ["Se", "4c", 0.1891, 0.25, 0.4061], ["Se", "8d", 0.1728, 0.5119, 0.6473]], "relaxed_in": "r²SCAN+rVV10", "starting_structure": "a calculated one from the Alexandria database"}, "ground_state": {"method": "r²SCAN+rVV10", "program": "dft", "energy_above_hull_meV_per_atom": 23, "magnetic_order": "none"}, "notes_on_the_results": {"notes": ["The valence band comes within 0.02 eV of its top at a point near k = (0.25, 0, 0) too.", "The remaining notes are on the crystal's structure and ground state.", "The crystal lies 23 meV per atom above another structure of this formula, one from the Materials Project in space group P2_1/m."]}, "run_times": {"this_property": ["r²SCAN+rVV10 single point with band energies, 6 runs (28 atoms, 12 k-points): from 23 s (bands at 20 k-points) to 3.5 min (bands at 320 k-points) on 16 vCPUs (Intel Xeon), summing to 11 min.", "r²SCAN+rVV10 single point with band energies (28 atoms, 12 k-points, bands at 1 k-point): 25 s on 4 vCPUs (Intel Xeon).", "BoltzTraP2, band interpolation and Boltzmann transport (28 atoms, 13 bands, 527 irreducible k-points): 13 s on 4 vCPUs (AMD EPYC).", "Together these used 2.9 vCPU-hours."]}}